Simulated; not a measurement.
{"series": "A metal's adatom takes a ligand from the terrace and desorbs (the metal and its face: Au on Au(111); the element that it takes: Br; the atoms of that element that it already has: 1; its other ligands, which are O atoms: 0)", "what_changes": "the atoms of that element on the cell's terrace", "about": "These values are gathered from the members' own records, and the series may have further members that aren't given here. A pair of members is compared in the methods that have both. The methods disagree on it if two put it in opposite orders, each by more than any stated margin, and it's otherwise too close to tell if one is within that margin. Signs are counted likewise. A percentage is null where the mean size is within the margin. Agreement between methods doesn't show that they're right.", "quantities": [{"quantity": "the barrier to the ligand's uptake, from the lowest earlier minimum, in eV", "methods_and_checks": ["Plane-wave PAW DFT on slabs in the DFT code, with no zero-point terms. A learned potential proposed the structures, r²SCAN+rVV10 converged them, and any other method is a single point on those. This sort of step hasn't been checked against measurements. In a related check of 14 measured bonds of H, O, Cl and I atoms to metals, r²SCAN+rVV10 overbound by a mean 12% (28% in the four with a halogen), where RPBE erred by 5%. RPBE has no dispersion term, so can put a state that dispersion binds, as it does a large adsorbed molecule, far too high. The methods' agreement is therefore also counted without it. Each member's path starts from just one arrangement. So a difference of several tenths of an eV, or as much as a barrier itself, may only reflect the side from which the ligand comes, or a missed path."], "members": [{"member": "1", "note": "Its own record lists a doubt. Its saddle is very loose, or another motion's. The barrier's saddle is that of the approach across the terrace, with the new bond's atoms still 5.7 Å apart. The new bond forms over another saddle than the barrier's, which r²SCAN+rVV10 puts at +0.05 eV from the surface before the step.", "r²SCAN+rVV10": 0.08, "rev-vdW-DF2": 0.05, "RPBE": 0.02}, {"member": "4", "note": "Its own record lists a doubt.", "r²SCAN+rVV10": 0.03, "rev-vdW-DF2": 0.02, "RPBE": 0.02}], "agreement": {"margin": 0.03, "all methods but RPBE": {"on_each_member's_sign": {"agree": 1, "disagree": 0, "too_close_to_tell": 1}, "on_each_pair's_order": {"agree": 0, "disagree": 0, "too_close_to_tell": 1}}, "all methods": {"on_each_member's_sign": {"agree": 0, "disagree": 0, "too_close_to_tell": 2}, "on_each_pair's_order": {"agree": 0, "disagree": 0, "too_close_to_tell": 1}}, "rev-vdW-DF2 against r²SCAN+rVV10": {"on_each_member's_sign": {"agree": 1, "disagree": 0, "too_close_to_tell": 1}, "on_each_pair's_order": {"agree": 0, "disagree": 0, "too_close_to_tell": 1}, "mean_difference": -0.02, "mean_absolute_difference_as_percent_of_the_mean_size": 36.4, "mean_absolute_difference_in_changes_between_members_as_percent_of_their_mean_size": 40.0}, "RPBE against r²SCAN+rVV10": {"on_each_member's_sign": {"agree": 0, "disagree": 0, "too_close_to_tell": 2}, "on_each_pair's_order": {"agree": 0, "disagree": 0, "too_close_to_tell": 1}, "mean_difference": -0.035, "mean_absolute_difference_as_percent_of_the_mean_size": 63.6, "mean_absolute_difference_in_changes_between_members_as_percent_of_their_mean_size": 100.0}}}, {"quantity": "the reaction energy of the ligand's uptake, to the lowest adsorbed product found, in eV", "methods_and_checks": ["Plane-wave PAW DFT on slabs in the DFT code, with no zero-point terms. A learned potential proposed the structures, r²SCAN+rVV10 converged them, and any other method is a single point on those. This sort of step hasn't been checked against measurements. In a related check of 14 measured bonds of H, O, Cl and I atoms to metals, r²SCAN+rVV10 overbound by a mean 12% (28% in the four with a halogen), where RPBE erred by 5%. RPBE has no dispersion term, so can put a state that dispersion binds, as it does a large adsorbed molecule, far too high. The methods' agreement is therefore also counted without it."], "members": [{"member": "1", "note": "Its own record lists a doubt.", "r²SCAN+rVV10": -0.27, "rev-vdW-DF2": -0.36, "RPBE": -0.58}, {"member": "4", "note": "Its own record lists a doubt.", "r²SCAN+rVV10": -0.5, "rev-vdW-DF2": -0.5}]}, {"quantity": "the desorption energy of the lowest adsorbed product found, in eV", "methods_and_checks": ["Plane-wave PAW DFT on slabs in the DFT code, with no zero-point terms. A learned potential proposed the structures, r²SCAN+rVV10 converged them, and any other method is a single point on those. This sort of step hasn't been checked against measurements. In a related check of 14 measured bonds of H, O, Cl and I atoms to metals, r²SCAN+rVV10 overbound by a mean 12% (28% in the four with a halogen), where RPBE erred by 5%. RPBE has no dispersion term, so can put a state that dispersion binds, as it does a large adsorbed molecule, far too high. The methods' agreement is therefore also counted without it."], "members": [{"member": "1", "note": "Its own record lists a doubt.", "r²SCAN+rVV10": 3.06, "rev-vdW-DF2": 2.51, "RPBE": 1.22}, {"member": "4", "note": "Its own record lists a doubt.", "r²SCAN+rVV10": 3.03, "rev-vdW-DF2": 2.5, "RPBE": 1.03}], "agreement": {"margin": 0.03, "all methods but RPBE": {"on_each_member's_sign": {"agree": 2, "disagree": 0}, "on_each_pair's_order": {"agree": 0, "disagree": 0, "too_close_to_tell": 1}}, "all methods": {"on_each_member's_sign": {"agree": 2, "disagree": 0}, "on_each_pair's_order": {"agree": 0, "disagree": 0, "too_close_to_tell": 1}}, "rev-vdW-DF2 against r²SCAN+rVV10": {"on_each_member's_sign": {"agree": 2, "disagree": 0}, "on_each_pair's_order": {"agree": 0, "disagree": 0, "too_close_to_tell": 1}, "mean_difference": -0.54, "mean_absolute_difference_as_percent_of_the_mean_size": 17.7, "mean_absolute_difference_in_changes_between_members_as_percent_of_their_mean_size": 66.7}, "RPBE against r²SCAN+rVV10": {"on_each_member's_sign": {"agree": 2, "disagree": 0}, "on_each_pair's_order": {"agree": 0, "disagree": 0, "too_close_to_tell": 1}, "mean_difference": -1.92, "mean_absolute_difference_as_percent_of_the_mean_size": 63.1, "mean_absolute_difference_in_changes_between_members_as_percent_of_their_mean_size": 533.3}}}, {"quantity": "the reaction energy, to the product in the gas, in eV", "methods_and_checks": ["Plane-wave PAW DFT on slabs in the DFT code, with no zero-point terms. A learned potential proposed the structures, r²SCAN+rVV10 converged them, and any other method is a single point on those. This sort of step hasn't been checked against measurements. In a related check of 14 measured bonds of H, O, Cl and I atoms to metals, r²SCAN+rVV10 overbound by a mean 12% (28% in the four with a halogen), where RPBE erred by 5%. RPBE has no dispersion term, so can put a state that dispersion binds, as it does a large adsorbed molecule, far too high. The methods' agreement is therefore also counted without it."], "members": [{"member": "1", "note": "Its own record lists a doubt.", "r²SCAN+rVV10": 2.79, "rev-vdW-DF2": 2.15, "RPBE": 0.64}, {"member": "4", "note": "Its own record lists a doubt.", "r²SCAN+rVV10": 2.53, "rev-vdW-DF2": 1.99, "RPBE": 0.4}], "agreement": {"margin": 0.03, "all methods but RPBE": {"on_each_member's_sign": {"agree": 2, "disagree": 0}, "on_each_pair's_order": {"agree": 1, "disagree": 0}}, "all methods": {"on_each_member's_sign": {"agree": 2, "disagree": 0}, "on_each_pair's_order": {"agree": 1, "disagree": 0}}, "rev-vdW-DF2 against r²SCAN+rVV10": {"on_each_member's_sign": {"agree": 2, "disagree": 0}, "on_each_pair's_order": {"agree": 1, "disagree": 0}, "mean_difference": -0.59, "mean_absolute_difference_as_percent_of_the_mean_size": 22.2, "mean_absolute_difference_in_changes_between_members_as_percent_of_their_mean_size": 38.5}, "RPBE against r²SCAN+rVV10": {"on_each_member's_sign": {"agree": 2, "disagree": 0}, "on_each_pair's_order": {"agree": 1, "disagree": 0}, "mean_difference": -2.14, "mean_absolute_difference_as_percent_of_the_mean_size": 80.5, "mean_absolute_difference_in_changes_between_members_as_percent_of_their_mean_size": 7.7}}}]}